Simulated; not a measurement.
{"formula": "CaLa2Ta2N6", "space_group": "I4/mmm", "property": "band gap under pressure", "method": {"name": "r²SCAN, from cells of slightly less and more volume with the shape and atoms relaxed, at 0 K", "program": "dft", "known_error": "In our tests of r²SCAN on nine mostly stiff crystals without moments, the gap's dE/d ln V was on average 1.0 eV from the measured one and its dE/dP 7 meV per GPa, though a soft crystal's error per GPa can be many times that."}, "notes": ["The slopes leave out spin–orbit coupling, which can change them."], "caution": "Some of these results are doubtful; see the notes after them.", "structure": {"cell": {"a": 4.051, "c": 19.847}, "sites": [["Ca", "2a", 0, 0, 0], ["La", "4e", 0, 0, 0.1781], ["Ta", "4e", 0, 0, 0.4007], ["N", "4e", 0, 0, 0.3041], ["N", "8g", 0, 0.5, 0.0839]], "relaxed_in": "r²SCAN", "starting_structure": "a calculated one, made by putting other elements into a structure from the Materials Project or the Crystallography Open Database and relaxing it with the learned potential PET-OMat"}, "values": {"gap_slope_with_pressure_meV_per_GPa": -5.0, "gap_slope_with_log_volume_eV": 0.71, "least_direct_gap_slope_with_log_volume_eV": 0.73, "hydrostatic_bulk_modulus_GPa": 144}, "ground_state": {"method": "r²SCAN", "program": "dft", "energy_above_hull_meV_per_atom": 14, "band_gap_eV": 0.29, "band_gap_with_spin_orbit_eV": 0.29, "magnetic_order": "none"}, "notes_on_the_results": {"notes": ["With 1% less and more volume (steps of 0.01 in ln V), and the shape and atoms relaxed, the pressure changes by +1.47 and −1.40 GPa, which is a bulk modulus of 144 GPa. Each 1% of volume changes a by 0.27% and c by 0.46%.", "The r²SCAN gap changes by −7 meV when squeezed and by +7 meV when stretched, so dE/d ln V is 0.71 eV and dE/dP is −5.0 meV per GPa.", "The least direct gap changes by −7 meV when squeezed and by +8 meV when stretched, so its dE/d ln V is 0.73 eV and its dE/dP is −5.1 meV per GPa.", "A slope of under 1 eV in the volume is within the method's error, so even its sign is unsure.", "The remaining notes are on the crystal's structure and ground state.", "In r²SCAN, a gap as narrow as this crystal's is often half the real one, or less."]}, "run_times": {"this_property": ["r²SCAN relaxation in a fixed cell, 5 runs (11 atoms, 243 k-points): from 6 s (1 step) to 14 s (5 steps) on 16 vCPUs (AMD EPYC), summing to 49 s.", "r²SCAN single point with band energies, 3 runs (11 atoms, 128 k-points, bands at 93 k-points): 13 to 16 s each on 4 vCPUs (AMD EPYC), summing to 44 s.", "Together these used 16 vCPU-minutes."]}}